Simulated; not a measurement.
{"formula": "Ca2HfO4", "space_group": "Pbca", "property": "infrared spectrum", "method": {"name": "r²SCAN, from the harmonic vibrations at Γ and the Born charges", "program": "dft", "known_error": "In our tests of r²SCAN on 200 measured infrared and Raman lines of 41 crystals, half of the frequencies were within 1.6% and nine in ten within 7%, soft ones worst, but no intensity was compared with a measurement."}, "notes": ["By symmetry, the optical modes are 9Ag + 9B1g + 9B2g + 9B3g, seen in Raman spectra alone; 11B1u + 11B2u + 11B3u, seen in infrared spectra alone; and 12Au, seen in neither.", "Only a few kinds of bond are examined in naming a mode's motion, so it may also stretch others.", "The lines are at their harmonic, transverse frequencies. Stability away from Γ wasn't calculated. Intensities are areas, averaged over directions and for a mole of the formula as it's written. A relative one has the largest as 100, and is null where symmetry forbids the line. Brackets give the direction of the field that is absorbed. Only the main shares of the kinetic energy are given.", "The values leave out spin–orbit coupling.", "The remaining notes are on the crystal's structure and ground state.", "The gap in r²SCAN is typically 20 to 30% too narrow, by our tests."], "caution": "Some of these results are doubtful; see the notes after them.", "structure": {"cell": {"a": 5.639, "b": 5.766, "c": 11.841}, "sites": [["Ca", "8c", 0.0107, 0.0551, 0.3452], ["Hf", "4a", 0, 0, 0], ["O", "8c", 0.0955, 0.0416, 0.8321], ["O", "8c", 0.1971, 0.1989, 0.5337]], "relaxed_in": "r²SCAN", "starting_structure": "a calculated one from the Alexandria database"}, "values": {"infrared_active_lines": 33, "strongest_line_cm-1": 260, "its_intensity_km_per_mol": 1072, "total_intensity_km_per_mol": 6376, "highest_polar_longitudinal_frequency_cm-1": 681, "lines": [{"frequency_cm-1": 66, "symmetry": "B1u (∥ c)", "relative_intensity": 0, "raman_active": false, "kinetic_energy": "Hf 72%, O 16%"}, {"frequency_cm-1": 71, "symmetry": "Au", "relative_intensity": null, "raman_active": false, "kinetic_energy": "Hf 77%"}, {"frequency_cm-1": 97, "symmetry": "B2u (∥ b)", "relative_intensity": 6, "raman_active": false, "kinetic_energy": "Hf 54%, Ca 29%, O 17%"}, {"frequency_cm-1": 111, "symmetry": "Au", "relative_intensity": null, "raman_active": false, "kinetic_energy": "Ca 48%, Hf 44%"}, {"frequency_cm-1": 120, "symmetry": "B2u (∥ b)", "relative_intensity": 0, "raman_active": false, "kinetic_energy": "Hf 73%"}, {"frequency_cm-1": 125, "symmetry": "Ag", "relative_intensity": null, "raman_active": true, "kinetic_energy": "Ca 56%, O 44%"}, {"frequency_cm-1": 131, "symmetry": "B3u (∥ a)", "relative_intensity": 0, "raman_active": false, "kinetic_energy": "Hf 79%, Ca 17%"}, {"frequency_cm-1": 134, "symmetry": "Au", "relative_intensity": null, "raman_active": false, "kinetic_energy": "Hf 82%"}, {"frequency_cm-1": 143, "symmetry": "B1u (∥ c)", "relative_intensity": 0, "raman_active": false, "kinetic_energy": "Hf 62%, Ca 26%"}, {"frequency_cm-1": 149, "symmetry": "B3u (∥ a)", "relative_intensity": 11, "raman_active": false, "kinetic_energy": "Hf 63%, Ca 25%"}, {"frequency_cm-1": 155, "symmetry": "B1g", "relative_intensity": null, "raman_active": true, "kinetic_energy": "Ca 86%"}, {"frequency_cm-1": 166, "symmetry": "Ag", "relative_intensity": null, "raman_active": true, "kinetic_energy": "Ca 75%, O 25%"}, {"frequency_cm-1": 167, "symmetry": "B3u (∥ a)", "relative_intensity": 0, "raman_active": false, "kinetic_energy": "Ca 56%, Hf 26%, O 18%"}, {"frequency_cm-1": 173, "symmetry": "B2u (∥ b)", "relative_intensity": 1, "raman_active": false, "kinetic_energy": "Ca 51%, Hf 38%"}, {"frequency_cm-1": 179, "symmetry": "B3g", "relative_intensity": null, "raman_active": true, "kinetic_energy": "O 78%, Ca 22%"}, {"frequency_cm-1": 184, "symmetry": "B2g", "relative_intensity": null, "raman_active": true, "kinetic_energy": "Ca 76%, O 24%"}, {"frequency_cm-1": 187, "symmetry": "B1u (∥ c)", "relative_intensity": 14, "raman_active": false, "kinetic_energy": "Ca 47%, Hf 30%, O 23%"}, {"frequency_cm-1": 199, "symmetry": "B3g", "relative_intensity": null, "raman_active": true, "kinetic_energy": "Ca 88%"}, {"frequency_cm-1": 202, "symmetry": "Au", "relative_intensity": null, "raman_active": false, "kinetic_energy": "Ca 73%, O 20%"}, {"frequency_cm-1": 208, "symmetry": "B2g", "relative_intensity": null, "raman_active": true, "kinetic_energy": "Ca 62%, O 38%"}, {"frequency_cm-1": 210, "symmetry": "Au", "relative_intensity": null, "raman_active": false, "kinetic_energy": "O 52%, Ca 32%, Hf 17%"}, {"frequency_cm-1": 213, "symmetry": "B1u (∥ c)", "relative_intensity": 9, "raman_active": false, "kinetic_energy": "Ca 71%, O 19%"}, {"frequency_cm-1": 219, "symmetry": "B2u (∥ b)", "relative_intensity": 17, "raman_active": false, "kinetic_energy": "Ca 49%, O 48%"}, {"frequency_cm-1": 220, "symmetry": "B2g", "relative_intensity": null, "raman_active": true, "kinetic_energy": "Ca 96%"}, {"frequency_cm-1": 221, "symmetry": "B3u (∥ a)", "relative_intensity": 12, "raman_active": false, "kinetic_energy": "Ca 68%, O 20%"}, {"frequency_cm-1": 226, "symmetry": "B1g", "relative_intensity": null, "raman_active": true, "kinetic_energy": "O 53%, Ca 47%"}, {"frequency_cm-1": 226, "symmetry": "B3u (∥ a)", "relative_intensity": 47, "raman_active": false, "kinetic_energy": "O 62%, Hf 31%"}, {"frequency_cm-1": 237, "symmetry": "Ag", "relative_intensity": null, "raman_active": true, "kinetic_energy": "O 60%, Ca 40%"}, {"frequency_cm-1": 238, "symmetry": "B3g", "relative_intensity": null, "raman_active": true, "kinetic_energy": "Ca 74%, O 26%"}, {"frequency_cm-1": 246, "symmetry": "Au", "relative_intensity": null, "raman_active": false, "kinetic_energy": "O 38%, Ca 34%, Hf 28%"}, {"frequency_cm-1": 246, "symmetry": "Ag", "relative_intensity": null, "raman_active": true, "kinetic_energy": "O 51%, Ca 49%"}, {"frequency_cm-1": 251, "symmetry": "B1g", "relative_intensity": null, "raman_active": true, "kinetic_energy": "Ca 91%"}, {"frequency_cm-1": 252, "symmetry": "B1u (∥ c)", "relative_intensity": 0, "raman_active": false, "kinetic_energy": "O 74%, Ca 20%"}, {"frequency_cm-1": 256, "symmetry": "B1g", "relative_intensity": null, "raman_active": true, "kinetic_energy": "Ca 53%, O 47%"}, {"frequency_cm-1": 260, "symmetry": "B2u (∥ b)", "relative_intensity": 100, "raman_active": false, "kinetic_energy": "O 69%, Hf 24%"}, {"frequency_cm-1": 271, "symmetry": "B3g", "relative_intensity": null, "raman_active": true, "kinetic_energy": "Ca 80%, O 20%"}, {"frequency_cm-1": 271, "symmetry": "Au", "relative_intensity": null, "raman_active": false, "kinetic_energy": "Ca 66%, Hf 20%"}, {"frequency_cm-1": 272, "symmetry": "B1u (∥ c)", "relative_intensity": 6, "raman_active": false, "kinetic_energy": "O 50%, Hf 29%, Ca 21%"}, {"frequency_cm-1": 273, "symmetry": "B3u (∥ a)", "relative_intensity": 0, "raman_active": false, "kinetic_energy": "O 51%, Ca 40%"}, {"frequency_cm-1": 273, "symmetry": "B2g", "relative_intensity": null, "raman_active": true, "kinetic_energy": "Ca 58%, O 42%"}, {"frequency_cm-1": 275, "symmetry": "B2u (∥ b)", "relative_intensity": 14, "raman_active": false, "kinetic_energy": "Ca 67%, Hf 28%"}, {"frequency_cm-1": 284, "symmetry": "B2u (∥ b)", "relative_intensity": 7, "raman_active": false, "kinetic_energy": "O 50%, Ca 44%"}, {"frequency_cm-1": 301, "symmetry": "B3g", "relative_intensity": null, "raman_active": true, "kinetic_energy": "O 84%, Ca 16%"}, {"frequency_cm-1": 303, "symmetry": "B1u (∥ c)", "relative_intensity": 4, "raman_active": false, "kinetic_energy": "Ca 55%, O 28%, Hf 17%"}, {"frequency_cm-1": 303, "symmetry": "Au", "relative_intensity": null, "raman_active": false, "kinetic_energy": "O 81%, Hf 17%"}, {"frequency_cm-1": 309, "symmetry": "Ag", "relative_intensity": null, "raman_active": true, "kinetic_energy": "O 60%, Ca 40%"}, {"frequency_cm-1": 321, "symmetry": "B3u (∥ a)", "relative_intensity": 95, "raman_active": false, "kinetic_energy": "O 70%, Ca 27%"}, {"frequency_cm-1": 333, "symmetry": "B3u (∥ a)", "relative_intensity": 2, "raman_active": false, "kinetic_energy": "O 69%, Ca 18%"}, {"frequency_cm-1": 335, "symmetry": "Ag", "relative_intensity": null, "raman_active": true, "kinetic_energy": "O 62%, Ca 38%"}, {"frequency_cm-1": 336, "symmetry": "Au", "relative_intensity": null, "raman_active": false, "kinetic_energy": "O 80%"}, {"frequency_cm-1": 338, "symmetry": "B3g", "relative_intensity": null, "raman_active": true, "kinetic_energy": "O 94%"}, {"frequency_cm-1": 340, "symmetry": "B1g", "relative_intensity": null, "raman_active": true, "kinetic_energy": "O 82%, Ca 18%"}, {"frequency_cm-1": 340, "symmetry": "B2u (∥ b)", "relative_intensity": 8, "raman_active": false, "kinetic_energy": "O 89%"}, {"frequency_cm-1": 347, "symmetry": "B2g", "relative_intensity": null, "raman_active": true, "kinetic_energy": "O 98%"}, {"frequency_cm-1": 360, "symmetry": "B1u (∥ c)", "relative_intensity": 92, "raman_active": false, "kinetic_energy": "O 82%"}, {"frequency_cm-1": 390, "symmetry": "Au", "relative_intensity": null, "raman_active": false, "kinetic_energy": "O 95%"}, {"frequency_cm-1": 394, "symmetry": "B3u (∥ a)", "relative_intensity": 0, "raman_active": false, "kinetic_energy": "O 80%"}, {"frequency_cm-1": 397, "symmetry": "B1u (∥ c)", "relative_intensity": 7, "raman_active": false, "kinetic_energy": "O 81%"}, {"frequency_cm-1": 405, "symmetry": "Ag", "relative_intensity": null, "raman_active": true, "kinetic_energy": "O 98%"}, {"frequency_cm-1": 411, "symmetry": "B2g", "relative_intensity": null, "raman_active": true, "kinetic_energy": "O 96%"}, {"frequency_cm-1": 424, "symmetry": "B1g", "relative_intensity": null, "raman_active": true, "kinetic_energy": "O 96%"}, {"frequency_cm-1": 433, "symmetry": "B3g", "relative_intensity": null, "raman_active": true, "kinetic_energy": "O 97%"}, {"frequency_cm-1": 438, "symmetry": "B2u (∥ b)", "relative_intensity": 1, "raman_active": false, "kinetic_energy": "O 91%"}, {"frequency_cm-1": 455, "symmetry": "B1g", "relative_intensity": null, "raman_active": true, "kinetic_energy": "O 100%"}, {"frequency_cm-1": 460, "symmetry": "B2g", "relative_intensity": null, "raman_active": true, "kinetic_energy": "O 100%"}, {"frequency_cm-1": 470, "symmetry": "Au", "relative_intensity": null, "raman_active": false, "kinetic_energy": "O 94%", "motion": "stretches Hf–O"}, {"frequency_cm-1": 487, "symmetry": "B3u (∥ a)", "relative_intensity": 2, "raman_active": false, "kinetic_energy": "O 96%", "motion": "stretches Hf–O"}, {"frequency_cm-1": 490, "symmetry": "B1u (∥ c)", "relative_intensity": 29, "raman_active": false, "kinetic_energy": "O 97%", "motion": "stretches Hf–O"}, {"frequency_cm-1": 503, "symmetry": "B2u (∥ b)", "relative_intensity": 47, "raman_active": false, "kinetic_energy": "O 99%", "motion": "stretches Hf–O"}, {"frequency_cm-1": 516, "symmetry": "B1u (∥ c)", "relative_intensity": 30, "raman_active": false, "kinetic_energy": "O 97%", "motion": "stretches Hf–O"}, {"frequency_cm-1": 527, "symmetry": "Au", "relative_intensity": null, "raman_active": false, "kinetic_energy": "O 99%", "motion": "stretches Hf–O"}, {"frequency_cm-1": 530, "symmetry": "B3u (∥ a)", "relative_intensity": 33, "raman_active": false, "kinetic_energy": "O 99%", "motion": "stretches Hf–O"}, {"frequency_cm-1": 531, "symmetry": "B2g", "relative_intensity": null, "raman_active": true, "kinetic_energy": "O 98%", "motion": "stretches Hf–O"}, {"frequency_cm-1": 541, "symmetry": "B1g", "relative_intensity": null, "raman_active": true, "kinetic_energy": "O 98%", "motion": "stretches Hf–O"}, {"frequency_cm-1": 571, "symmetry": "Ag", "relative_intensity": null, "raman_active": true, "kinetic_energy": "O 100%", "motion": "stretches Hf–O"}, {"frequency_cm-1": 572, "symmetry": "B3g", "relative_intensity": null, "raman_active": true, "kinetic_energy": "O 100%", "motion": "stretches Hf–O"}, {"frequency_cm-1": 593, "symmetry": "B2u (∥ b)", "relative_intensity": 0, "raman_active": false, "kinetic_energy": "O 88%", "motion": "stretches Hf–O"}, {"frequency_cm-1": 611, "symmetry": "Ag", "relative_intensity": null, "raman_active": true, "kinetic_energy": "O 100%", "motion": "stretches Hf–O"}, {"frequency_cm-1": 686, "symmetry": "B3g", "relative_intensity": null, "raman_active": true, "kinetic_energy": "O 90%", "motion": "stretches Hf–O"}, {"frequency_cm-1": 758, "symmetry": "B2g", "relative_intensity": null, "raman_active": true, "kinetic_energy": "O 100%", "motion": "stretches Hf–O"}, {"frequency_cm-1": 758, "symmetry": "B1g", "relative_intensity": null, "raman_active": true, "kinetic_energy": "O 100%", "motion": "stretches Hf–O"}]}, "ground_state": {"method": "r²SCAN", "program": "dft", "energy_above_hull_meV_per_atom": 37, "magnetic_order": "none"}, "notes_on_the_results": {"notes": ["The second strongest line, at 321 cm⁻¹, is 95% as strong as the strongest, so a small error could make them change places.", "The Born charges, as means over directions and each element's atoms, are 2.37 for Ca, 5.21 for Hf and −2.49 for O. A line's dipole needn't follow from the mean Born charges, since their principal values run from −4.11 to −1.62 for O.", "The remaining notes are on the crystal's structure and ground state.", "Another structure of this formula, one from the Materials Project in space group Pbam, lies 34 meV per atom below the crystal."]}, "run_times": {"this_property": ["r²SCAN DFPT Γ-point phonons, permittivity and Born charges with their ground state (28 atoms, 24 k-points, further k-points of its own for the field's response): 68 s on 16 vCPUs (AMD EPYC)."]}}